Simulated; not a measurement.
{"material": "amorphous SiO₂/largely crystalline HfO₂ with an oxide layer of 75% Th and 25% Ba", "family": "dipole layers between amorphous silica and largely crystalline hafnia", "design": {"dopant": "Th", "codopant": "Ba", "share": 25}, "added_cations_1e14_per_cm2": {"Ba": 1.81, "Th": 5.44}, "method": "Learned potentials made this structure. NEP89 quenched the two films, and PET-MAD relaxed them, and then, with every mass set to 25 u, melted the middle of the stack at 5000 K, held it at 3200 K for 4.5 ps, cooled it to 1400 K in 9 ps and then to 100 K, and relaxed it. r²SCAN at 500 eV (PAW, Γ point, dipole correction) then relaxed it for up to 12 steps, towards 0.12 eV/Å. Atoms tagged 0 stayed where the potentials put them, and those tagged 2 moved as one body. The undoped stacks' and crystalline oxides' values were calculated beforehand in the DFT code, with the same PAW files. A threshold shift is the vacuum step of a blank, which is the same stack with a layer of HfO₂, less this stack's.", "check_against_measurements": "This method missed its check: for six elements, differences between mean shifts were 0.32 V off, where 0.25 was allowed and predicting no change gives 0.44. That supports a large change's direction, and not its size. The other quantities are unchecked. No measured shift was compared for Ba. No measured shift was compared for Th.", "limits": "There is no silicon channel, gate metal or fixed charge, and the layer was put at the interface by hand. The potentials have no explicit long-range electrostatics. PET-MAD's energies favour large dipoles more than r²SCAN's do, so it probably exaggerates differences between layers. The slab's free faces can set its gap. The melt's height is fixed by an assumed volume for each oxide, which the added thickness mostly repeats.", "note": "This is one small glass. Its step scatters from glass to glass by 0.6 to 1.2 V, depending on the layer, so only the mean of many is a prediction. A state's shares are as the DFT code divides it among the atoms, and another division would give other shares.", "zero_of_the_shifts": "The blank only adds HfO₂ to HfO₂, which should shift nothing, yet its vacuum step lies 0.26 ± 0.05 V from that of the stack with no layer, for an unknown cause. So the zero of these shifts is unsure by about that much, and those from the blank were mostly more negative than the measured ones.", "threshold_shift_of_all_cells_V": {"mean": -0.793, "standard_error": 0.072, "cells": 128, "mean_from_the_stack_with_no_layer": -0.529}, "r2SCAN": {"vacuum_step_hafnia_less_silica_eV": -1.22, "slab_gap_eV": 4.431, "highest_filled_state_shares": {"O": 0.95, "Si": 0.01, "Hf": 0.02, "Th": 0.03, "Ba": 0.0}, "lowest_empty_state_shares": {"O": 0.45, "Si": 0.0, "Hf": 0.4, "Th": 0.12, "Ba": 0.03}, "threshold_shift_V": 0.165, "largest_force_left_eV_per_angstrom": 0.074, "dopants": {"Ba": {"effective_coordination_number": 6.18, "oxygen_bond_angstrom": 2.747, "share_of_its_oxygens_on_Si": 0.5, "share_of_its_oxygens_on_Hf": 0.42}, "Th": {"effective_coordination_number": 5.77, "oxygen_bond_angstrom": 2.34, "share_of_its_oxygens_on_Si": 0.27, "share_of_its_oxygens_on_Hf": 0.54}}, "Si_O_Si_bridges": 44, "oxygens_on_one_Si": 8, "O_O_bonds": 0}, "structure_from_the_learned_potentials": {"cell_angstrom": [10.5, 10.5, 30.0], "elements": "O Si O O O Si Si Si Si O O Si O O Si O O Si O O O Si O O O O O Si Si Si O O O O O Si O Si O Si O O O Si Si O O O Si Si O O Si O Si O O O O O O Si O O Si O O O O O O Si Hf O O Hf O Hf O Hf O O Hf O Hf O O O O O Hf Hf Hf O O Hf O O O Hf O Hf O Hf O O O O Hf Hf Hf Hf O Hf O O O Hf O O O O O Hf O Hf O O O O Hf O O O O Hf O O O O O Hf O O Th Ba O O O O O O Ba Th O O O O Th O Th Th Th O O O", "tags": "0001011010000111101011011110001101000101110000011001111010000110010101112222112111222211111122212211222211112211122221122121221111122111212222111111111111111111111111", "positions_angstrom": [[9.705, 2.914, 5.402], [5.353, 4.503, 6.812], [2.316, 9.972, 5.926], [6.895, 3.393, 10.555], [0.91, 6.389, 7.742], [9.247, 6.077, 11.876], [6.524, 9.47, 11.0], [0.956, 6.766, 6.143], [1.748, 6.059, 11.335], [6.154, 0.969, 8.008], [7.594, 1.298, 5.84], [10.492, 2.656, 8.552], [0.578, 3.699, 7.456], [7.534, 8.566, 10.159], [3.928, 1.813, 11.51], [1.709, 7.298, 10.233], [1.712, 10.086, 10.577], [9.18, 1.547, 6.178], [5.348, 9.851, 9.99], [6.654, 5.392, 6.433], [9.714, 3.365, 9.808], [2.283, 0.199, 11.981], [1.204, 1.643, 8.93], [9.703, 10.213, 12.575], [6.316, 7.189, 14.564], [2.287, 1.853, 11.705], [8.612, 4.61, 11.99], [7.882, 5.614, 7.438], [3.874, 9.891, 6.463], [2.011, 6.292, 8.928], [8.465, 7.11, 12.852], [6.435, 6.106, 10.164], [5.508, 2.968, 6.295], [4.133, 4.771, 14.506], [10.183, 0.298, 5.828], [0.75, 9.684, 6.392], [4.953, 0.424, 5.76], [7.707, 7.069, 9.694], [9.308, 1.839, 7.777], [4.354, 3.245, 14.062], [9.741, 0.236, 10.013], [2.013, 5.01, 9.992], [0.666, 5.363, 5.32], [6.073, 1.426, 6.442], [3.725, 6.947, 6.625], [9.153, 5.271, 6.594], [5.13, 4.514, 8.433], [2.733, 6.034, 12.577], [8.534, 3.371, 10.956], [10.303, 4.247, 6.135], [4.221, 5.457, 6.168], [8.923, 2.091, 11.845], [0.756, 0.112, 9.381], [7.368, 0.267, 11.424], [6.354, 4.572, 9.55], [3.804, 10.355, 8.027], [0.317, 5.928, 12.165], [2.442, 7.147, 5.689], [4.506, 8.368, 6.388], [0.769, 9.697, 8.025], [0.193, 8.203, 5.926], [7.238, 7.95, 13.53], [6.211, 8.646, 12.395], [7.91, 7.113, 8.089], [4.909, 0.551, 8.977], [1.811, 9.982, 13.322], [7.689, 4.542, 8.66], [4.431, 1.788, 9.947], [3.37, 6.848, 8.222], [3.968, 0.231, 12.047], [9.089, 6.556, 10.342], [8.988, 0.528, 11.427], [0.925, 6.517, 24.242], [0.917, 2.515, 22.674], [0.925, 5.04, 22.858], [4.423, 1.263, 24.254], [9.737, 1.086, 20.808], [2.681, 10.118, 19.314], [2.674, 5.366, 24.674], [0.939, 2.259, 20.53], [6.2, 6.367, 20.936], [2.372, 6.265, 16.715], [6.172, 3.926, 23.148], [6.175, 0.114, 24.68], [0.921, 1.26, 24.254], [7.921, 10.293, 22.86], [6.26, 1.188, 20.329], [8.579, 1.222, 18.61], [2.676, 1.106, 20.731], [0.997, 8.865, 19.183], [6.225, 4.943, 19.504], [4.398, 2.302, 20.452], [7.923, 6.516, 24.244], [4.42, 7.764, 22.666], [0.923, 10.295, 22.852], [9.584, 5.036, 19.468], [2.672, 2.556, 24.628], [7.918, 2.516, 22.668], [2.669, 3.602, 20.831], [9.701, 10.111, 19.179], [6.175, 7.806, 24.622], [7.922, 1.264, 24.252], [4.424, 10.291, 22.865], [2.673, 3.924, 23.152], [10.448, 4.157, 15.835], [0.528, 6.381, 18.706], [6.438, 10.215, 17.091], [0.934, 0.941, 18.807], [6.173, 9.178, 23.15], [9.672, 9.18, 23.138], [6.023, 10.147, 19.046], [1.187, 7.995, 17.17], [9.928, 9.184, 17.207], [4.424, 6.511, 24.249], [2.667, 7.809, 24.619], [9.665, 2.56, 24.63], [7.919, 7.766, 22.659], [0.916, 7.465, 20.61], [2.639, 6.409, 20.467], [9.674, 5.371, 24.672], [4.422, 5.04, 22.859], [9.649, 3.665, 21.028], [9.673, 7.811, 24.609], [4.441, 7.49, 20.541], [4.42, 2.512, 22.669], [2.672, 9.177, 23.144], [7.841, 9.055, 19.086], [4.205, 0.948, 18.673], [9.65, 6.373, 20.929], [6.155, 8.914, 20.971], [7.872, 7.641, 20.597], [9.674, 0.116, 24.67], [6.173, 5.364, 24.672], [9.635, 8.897, 20.944], [2.708, 8.883, 21.025], [8.059, 2.239, 20.445], [2.668, 0.114, 24.673], [7.963, 3.76, 19.024], [7.922, 5.043, 22.857], [0.925, 7.765, 22.656], [6.17, 2.557, 24.623], [9.671, 3.928, 23.153], [6.184, 3.619, 21.038], [1.01, 1.019, 15.804], [10.34, 9.899, 14.638], [7.668, 7.692, 16.762], [4.74, 6.202, 18.866], [2.856, 2.613, 14.381], [0.545, 3.621, 18.942], [7.895, 6.256, 18.971], [2.486, 9.532, 17.218], [7.944, 9.156, 14.421], [3.846, 7.966, 13.909], [6.654, 0.571, 15.072], [4.697, 2.869, 12.479], [4.419, 8.912, 19.091], [2.426, 3.368, 16.9], [5.36, 2.441, 15.071], [10.154, 2.32, 16.972], [4.55, 10.334, 15.064], [3.233, 1.172, 16.211], [2.717, 4.906, 18.617], [1.909, 4.772, 15.003], [8.776, 1.171, 15.509], [0.773, 7.913, 15.243], [4.69, 3.624, 18.958]]}, "structure_after_r2SCAN": {"cell_angstrom": [10.5, 10.5, 30.0], "elements": "O Si O O O Si Si Si Si O O Si O O Si O O Si O O O Si O O O O O Si Si Si O O O O O Si O Si O Si O O O Si Si O O O Si Si O O Si O Si O O O O O O Si O O Si O O O O O O Si Hf O O Hf O Hf O Hf O O Hf O Hf O O O O O Hf Hf Hf O O Hf O O O Hf O Hf O Hf O O O O Hf Hf Hf Hf O Hf O O O Hf O O O O O Hf O Hf O O O O Hf O O O O Hf O O O O O Hf O O Th Ba O O O O O O Ba Th O O O O Th O Th Th Th O O O", "tags": "0001011010000111101011011110001101000101110000011001111010000110010101112222112111222211111122212211222211112211122221122121221111122111212222111111111111111111111111", "positions_angstrom": [[9.705, 2.914, 5.402], [5.353, 4.503, 6.812], [2.316, 9.972, 5.926], [6.893, 3.341, 10.518], [0.91, 6.389, 7.742], [9.261, 5.979, 11.819], [6.533, 9.432, 10.975], [0.956, 6.766, 6.143], [1.753, 5.971, 11.3], [6.154, 0.969, 8.008], [7.594, 1.298, 5.84], [10.492, 2.656, 8.552], [0.578, 3.699, 7.456], [7.575, 8.538, 10.165], [3.962, 1.821, 11.458], [1.718, 7.259, 10.259], [1.74, 10.07, 10.531], [9.18, 1.547, 6.178], [5.377, 9.835, 9.955], [6.654, 5.392, 6.433], [9.716, 3.353, 9.81], [2.353, 0.173, 11.917], [1.204, 1.643, 8.93], [9.736, 10.113, 12.49], [6.321, 7.038, 14.435], [2.321, 1.834, 11.658], [8.602, 4.532, 11.979], [7.882, 5.614, 7.438], [3.874, 9.891, 6.463], [2.011, 6.292, 8.928], [8.487, 7.017, 12.779], [6.447, 6.082, 10.18], [5.508, 2.968, 6.295], [4.266, 4.716, 14.406], [10.183, 0.298, 5.828], [0.75, 9.684, 6.392], [4.953, 0.424, 5.76], [7.723, 7.039, 9.692], [9.308, 1.839, 7.777], [4.515, 3.202, 13.961], [9.733, 0.228, 9.969], [2.01, 4.972, 9.941], [0.666, 5.363, 5.32], [6.073, 1.426, 6.442], [3.725, 6.947, 6.625], [9.153, 5.271, 6.594], [5.13, 4.514, 8.433], [2.742, 5.88, 12.536], [8.521, 3.305, 10.935], [10.303, 4.247, 6.135], [4.221, 5.457, 6.168], [8.928, 2.032, 11.826], [0.758, 0.114, 9.367], [7.371, 0.218, 11.449], [6.356, 4.552, 9.549], [3.804, 10.355, 8.027], [0.327, 5.809, 12.116], [2.442, 7.147, 5.689], [4.506, 8.368, 6.388], [0.769, 9.697, 8.025], [0.193, 8.203, 5.926], [7.238, 7.834, 13.431], [6.205, 8.572, 12.339], [7.91, 7.113, 8.089], [4.909, 0.551, 8.977], [1.914, 9.91, 13.241], [7.689, 4.542, 8.66], [4.429, 1.81, 9.89], [3.37, 6.848, 8.222], [4.03, 0.239, 11.965], [9.108, 6.475, 10.295], [8.999, 0.472, 11.398], [1.134, 6.218, 23.956], [1.125, 2.216, 22.388], [1.133, 4.742, 22.573], [4.631, 0.964, 23.969], [9.942, 0.808, 20.542], [2.881, 9.849, 19.044], [2.883, 5.068, 24.389], [1.146, 1.981, 20.254], [6.405, 6.084, 20.662], [2.556, 6.052, 16.496], [6.381, 3.628, 22.862], [6.383, -0.184, 24.395], [1.13, 0.961, 23.968], [8.129, 9.995, 22.574], [6.47, 0.927, 20.063], [8.798, 0.983, 18.349], [2.88, 0.82, 20.472], [1.195, 8.616, 18.907], [6.43, 4.678, 19.219], [4.603, 2.032, 20.174], [8.132, 6.217, 23.959], [4.628, 7.465, 22.381], [1.131, 9.996, 22.567], [9.782, 4.793, 19.219], [2.88, 2.258, 24.343], [8.127, 2.218, 22.383], [2.881, 3.321, 20.548], [9.902, 9.85, 18.912], [6.384, 7.508, 24.336], [8.131, 0.966, 23.967], [4.632, 9.993, 22.58], [2.881, 3.626, 22.867], [10.56, 4.025, 15.618], [0.706, 6.137, 18.448], [6.629, 10.01, 16.847], [1.144, 0.691, 18.539], [6.381, 8.879, 22.864], [9.88, 8.882, 22.853], [6.211, 9.906, 18.777], [1.37, 7.728, 16.923], [10.098, 8.936, 16.939], [4.632, 6.212, 23.964], [2.875, 7.51, 24.334], [9.874, 2.262, 24.345], [8.127, 7.467, 22.374], [1.114, 7.2, 20.329], [2.84, 6.144, 20.173], [9.882, 5.073, 24.387], [4.631, 4.741, 22.574], [9.835, 3.389, 20.755], [9.882, 7.513, 24.324], [4.649, 7.217, 20.251], [4.628, 2.214, 22.384], [2.88, 8.879, 22.859], [8.038, 8.816, 18.837], [4.402, 0.695, 18.423], [9.853, 6.1, 20.687], [6.345, 8.632, 20.692], [8.07, 7.375, 20.322], [9.883, -0.182, 24.384], [6.382, 5.066, 24.387], [9.85, 8.62, 20.659], [2.909, 8.606, 20.74], [8.27, 1.979, 20.162], [2.877, -0.184, 24.388], [8.18, 3.504, 18.726], [8.131, 4.745, 22.571], [1.134, 7.467, 22.37], [6.378, 2.259, 24.338], [9.88, 3.63, 22.868], [6.399, 3.35, 20.749], [1.13, 0.83, 15.598], [10.45, 9.682, 14.519], [7.737, 7.479, 16.556], [4.957, 5.95, 18.586], [3.024, 2.533, 14.206], [0.747, 3.387, 18.713], [8.102, 6.009, 18.708], [2.668, 9.271, 16.923], [8.006, 8.991, 14.315], [3.865, 7.862, 13.926], [6.81, 0.47, 14.85], [4.802, 2.872, 12.356], [4.619, 8.651, 18.804], [2.532, 3.154, 16.684], [5.533, 2.386, 14.936], [10.301, 2.163, 16.754], [4.714, 10.251, 14.841], [3.341, 1.018, 16.001], [2.925, 4.642, 18.351], [1.992, 4.663, 14.734], [8.947, 0.986, 15.307], [0.966, 7.653, 14.988], [4.891, 3.358, 18.68]]}, "run_times": ["melt and quench of 2 cells with the learned potential PET-MAD, 64 runs (166 atoms): 2,287 to 4,981 s each on 4 vCPUs (AMD EPYC, Intel Xeon).", "r²SCAN relaxation, 128 runs (166 atoms): 161 to 1,592 s each on 16 vCPUs (AMD EPYC, Intel Xeon).", "HSE06 single point, 4 runs (166 atoms): 442 to 631 s each on 16 vCPUs (AMD EPYC)."]}